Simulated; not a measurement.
{"fragment": "CH3C(C)CH2", "formula": "C4H5", "face": "Ru(10-15)", "about": "Part of a network of reactions for the thermal atomic layer deposition of Ru on itself. The slab was cut from the crystal at rev-vdW-DF2's lattice (a = 2.711, c = 4.276 Å), and is 7.2 Å thick, with its lowest 50% of atoms held. It has narrow (0001) terraces, between steps of both close-packed sorts. In rev-vdW-DF2's tests of this slab with Cl, CO and an adatom, a finer k-mesh than the energies' moved an energy of adsorption by up to 0.01 eV (0.6%), a wider cell (where the site was the same) by 0.01 eV (0.6%), and more held layers by 0.13 eV (7.0%), where the percentages are of those energies' mean size.", "method": "Plane-wave PAW DFT. rev-vdW-DF2 made the structures and vibrations, from starts that learned potentials proposed, and r²SCAN+rVV10, optB88-vdW and RPBE are single points on those structures. optB88-vdW is close kin to rev-vdW-DF2, so their agreement shows little, and RPBE has no dispersion, so it binds large fragments too weakly. A star marks what is adsorbed. Each fragment is alone in its cell on a clean face, where a film that grows is crowded and rough. Energies are electronic, with no zero-point energy unless they say so. The slab is Ru80, with its lowest 40 atoms held, in a cell of 1.35 nm² by 22.5 Å, with a dipole correction. Its k-mesh is 2×2 shifted for structures and 3×3 for energies, which are extrapolated from a Gaussian smearing of 0.2 eV. Each energy had a search for lower electronic states. rev-vdW-DF2's also tested for a magnet, and the other methods have spin only where it found one. Free molecules and solids were relaxed in rev-vdW-DF2 too, in cells and meshes of their own, and each method has one cutoff for them and the slab. Atoms count as bonded within 1.22 times the sum of their covalent radii plus 0.1 Å, and hollows of different stacking aren't told apart. Wavenumbers are with the slab held still, so by the reduced mass the stretch of a bond to one of its atoms is too low, by up to about half where that atom is much the lighter.", "search": "The learned potential PET-MAD relaxed 112 starts, which were made by docking it at random sites. It then tried 64 changes to the lowest. Another learned potential relaxed 144 more starts. DFT relaxed 5 of the proposed structures.", "known_errors": ["Against 9 binding energies of H, O and small molecules on Ru, Rh and Ir, derived from measurements, the mean absolute error was 0.33 eV (29% of the mean size) in rev-vdW-DF2, 0.49 (43%) in r²SCAN+rVV10, 0.33 (29%) in optB88-vdW and 0.29 (25%) in RPBE. In rev-vdW-DF2, all of them were too strong. RPBE's error is mostly that of NH₃ and two alkanes, which it binds too weakly or not at all. In rev-vdW-DF2, 7 differences between them of over 0.2 eV (0.61 on average) were 25% off, and 100% had the right sign. So rev-vdW-DF2 missed our pass mark (0.2 eV and 25%, with differences under 50% off and 85% right in sign). Trends between faces are barely tested. No measured case had a halogen, a precursor or a large ligand, or was on Mo or a compound.", "A random 75 early fragments were searched again, about three times as hard and from another seed. In rev-vdW-DF2 that found a state over 0.1 eV lower (3% of a mean formation energy) in 6 of them, by at most 0.8 eV. The larger ones among them had had about 50 to 65 starts on PET-MAD, where later ones have 112."], "formation_energy_eV": {"reaction": "4 CH4(g) → CH3C(C)CH2* + 5.5 H2(g)", "rev-vdW-DF2": 2.12, "r²SCAN+rVV10": 2.34, "optB88-vdW": 2.27, "RPBE": 3.76, "range": "1.64 eV, 63% of their mean size (0.22 eV without RPBE)", "signs": "agree"}, "in_rev-vdW-DF2": {"bonded": "C to 3 Ru; C to 2 Ru; C to 1 Ru (×2); H to 1 Ru", "bonds_to_the_slab_Å": {"C1–Ru(s)": [2.04, 2.05, 2.05], "C2–Ru(s)": [2.4, 2.5], "C3–Ru(s)": [2.11], "C6–Ru(s)": [2.43], "H7–Ru(s)": [1.89]}, "own_bonds_Å": {"C1–C2": 1.46, "C2–C3": 1.46, "C3–H4": 1.1, "C3–H5": 1.1, "C2–C6": 1.51, "C6–H7": 1.19, "C6–H8": 1.1, "C6–H9": 1.1}, "bader_charge_e": -0.67, "bader_charges_e": {"C1": -0.5, "C2": -0.09, "C3": -0.17, "H4": 0.05, "H5": 0.02, "C6": -0.05, "H7": -0.03, "H8": 0.07, "H9": 0.05}, "work_function_eV": {"clean": 4.87, "with_it": 4.47}, "d_band_centre_of_the_bonded_atoms_when_clean_eV": -1.45, "largest_move_of_a_slab_atom_Å": 0.13, "wavenumbers_cm-1": "114 171 189 241 276 365 394 488 528 549 635 826 876 935 982 1030 1170 1207 1291 1375 1392 1539 2026 2955 2968 3035 3047", "poses_and_their_eV_above_it_on_the_structures_mesh": [["C to 3 Ru; C to 2 Ru; C to 1 Ru (×2); H to 1 Ru", 0.0], ["C to 3 Ru; C to 1 Ru; C to 2 Ru; H to 1 Ru", 0.01], ["C to 4 Ru; C to 1 Ru (×2)", 0.31], ["C to 3 Ru; C to 1 Ru; C to 2 Ru; H to 1 Ru", 0.45]], "structure_Å": "C1 0.00 0.00 -0.05; C2 0.92 0.11 1.09; C3 1.53 -1.11 1.62; H4 0.90 -2.01 1.58; H5 2.10 -1.00 2.55; C6 0.98 1.38 1.90; H7 1.66 2.28 1.54; H8 0.00 1.87 1.91; H9 1.36 1.20 2.91; Ru(s) 0.14 1.41 -1.51; Ru(s) 0.45 -1.38 -1.49; Ru(s) -1.95 -0.22 -0.63; Ru(s) 2.37 1.62 -0.08; Ru(s) 2.76 -1.11 -0.10"}, "run_times": ["a search for a fragment's poses with the learned potential PET-MAD (89 atoms): 496 s on 16 vCPUs (AMD EPYC).", "relaxations with a learned potential, and not DFT (89 atoms): 18 s on one shared H100.", "rev-vdW-DF2 relaxation of a slab, 6 runs (80 to 89 atoms): 45 to 596 s each on 16 vCPUs (AMD EPYC, Intel Xeon).", "rev-vdW-DF2 single point on a slab, with a search for lower electronic states, 4 runs (80 to 89 atoms): 29 to 1,115 s each on 16 vCPUs (AMD EPYC, Intel Xeon).", "r²SCAN+rVV10 single point on a slab, with a search for lower electronic states, 2 runs (80 to 89 atoms): 156 to 251 s each on 16 vCPUs (AMD EPYC).", "optB88-vdW single point on a slab, with a search for lower electronic states, 2 runs (80 to 89 atoms): 54 to 73 s each on 16 vCPUs (AMD EPYC).", "RPBE single point on a slab, with a search for lower electronic states, 2 runs (80 to 89 atoms): 37 to 81 s each on 16 vCPUs (AMD EPYC, Intel Xeon).", "rev-vdW-DF2 force constants of an adsorbate by finite differences in the DFT code, 2 runs (89 atoms): 499 to 1,236 s each on 16 vCPUs (AMD EPYC, Intel Xeon)."]}